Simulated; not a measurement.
{"formula": "NaBr", "space_group": "Fm-3m", "property": "the electronic permittivity and Born charges in a chosen functional, on the same structure", "method": {"name": "the electrons' response, starting from the crystal as relaxed in r²SCAN+rVV10", "program": "our DFT code", "settings": {"functional": "hse06"}, "run_in": "HSE06", "as_run": ["Our DFT code calculated the response to a field by perturbation theory in HSE06, on the structure from r²SCAN+rVV10."], "by_quantity": ["birefringence: HSE06, on the structure from r²SCAN+rVV10, of the electrons alone, at long wavelengths; in size", "electronic permittivity: HSE06, on the structure from r²SCAN+rVV10", "refractive index: HSE06, on the structure from r²SCAN+rVV10, of the electrons alone, at long wavelengths"], "in_general": "Perturbation theory in the chosen functional, with no U, gives the electrons' response to a uniform field, with local fields and exchange and correlation. The structure and magnetic order stay the ground state's, so a difference between functionals is the electrons' alone. Against about 20 crystals' measurements, the mean permittivity in PBEsol was typically 10% high, in r²SCAN 4% high and in HSE06 2% off, more at narrow gaps. Our DFT code, or in a repeat VASP, gives the permittivity and the Born charges, and our own scripts impose the crystal's symmetry and the charges' sum rule, and take square roots for the indices."}, "notes": ["Our DFT code calculated the response to a field by perturbation theory in HSE06, on the structure from r²SCAN+rVV10."], "structure": {"cell": {"a": 5.897}, "sites": [["Na", "4a", 0, 0, 0], ["Br", "4b", 0.5, 0.5, 0.5]], "relaxed_in": "r²SCAN+rVV10", "starting_structure": "a measured one from the Crystallography Open Database"}, "values": {"electronic_permittivity_in_HSE06": 2.74, "refractive_index_in_HSE06": 1.656, "birefringence_in_HSE06": 0}, "notes_on_the_results": {"notes": ["Electronic permittivity ε∞, with the ions held: 2.74. Well below the gap and above the vibrations, the mean gives a refractive index of 1.656.", "Born charges in e, as means over directions: Na +1.12, Br −1.12."]}, "run_times": {"this_calculation": ["Our DFT code, HSE06 single point (2 atoms, 4×4×4 k-mesh): 4 s on 16 vCPUs (Intel Xeon).", "Our DFT code, HSE06 DFPT permittivity and Born charges with their ground state (2 atoms, 4×4×4 k-mesh, 4×4×4 k-mesh for the field's response in a reduced basis, 3×3×3 k-mesh for the exact exchange in that response): 15 s on 16 vCPUs (Intel Xeon).", "Together these used 5.1 vCPU-minutes."]}}